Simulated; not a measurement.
{"formula": "Pt2Ag3Au3", "space_group": "Immm", "property": "orbital make-up of the electronic states", "method": {"name": "r²SCAN, with Löwdin's projections of the states", "program": "our DFT code", "known_error": "In our tests on 61 crystals, our DFT code and VASP agreed within 0.05 eV on a centre and 1 point on a share nine times in ten, but another choice of orbitals often changes a share by 10 to 60% of itself, and typically moves a centre by 0.1 eV, or by 0.3 for an early metal's d and 0.7 for a metal's p."}, "notes": ["Our DFT code projects the states on free atoms' orbitals, made orthogonal by Löwdin's method, and our own script averages over energy, so counts and shares are approximate.", "A shell's centre is the mean energy of the middle 80% of its filled states, over all its element's atoms, and its marks are the means around their 10% and 90% points. Its count includes its share of the bonds, so a formally empty shell has one too.", "Energies are from the Fermi level, and states are counted down to −12 eV. A shell may have gaps between its marks, so its centre is a mean and needn't be a level. Weight in a distant band can pull a mark far out, and the centre too.", "Densities of states are of both spins, and are converged to about 5%, except beside narrow peaks and in dips. Those at the Fermi level are averaged over about 0.1 eV, so beside a steep edge they take in its tail.", "These states are calculated without spin–orbit coupling, which would split Au 5d and Pt 5d."], "caution": "Some of these results are doubtful; see the notes after them.", "values": {"filled_shells": {"Pt 5d": {"electrons_per_atom": 9.2, "centre_eV": -2.45, "lower_mark_eV": -5.3, "upper_mark_eV": -0.7}, "Ag 4d": {"electrons_per_atom": 9.8, "centre_eV": -4.52, "lower_mark_eV": -6.2, "upper_mark_eV": -2.7}, "Au 5d": {"electrons_per_atom": 9.8, "centre_eV": -4.28, "lower_mark_eV": -6.1, "upper_mark_eV": -2.2}}, "states_at_the_fermi_level_per_eV_per_atom": 0.37, "mean_states_per_eV_per_atom_in_ranges_from_the_fermi_level": {"−1.5 to 0 eV": 0.84, "−0.3 to 0 eV": 0.38, "0 to 0.3 eV": 0.34, "0 to 1.5 eV": 0.27}, "shares_at_the_fermi_level_percent": {"Pt 5d": 35, "Au 5d": 12, "Ag 4d": 6, "the rest": 47}, "states_at_the_fermi_level_per_eV_per_atom_of_its_element": {"Pt 5d": 0.51, "Ag 4d": 0.064, "Au 5d": 0.12}}, "structure": {"cell": {"a": 4.019, "b": 4.091, "c": 16.29}, "sites": [["Pt", "4i", 0, 0, 0.2506], ["Ag", "2a", 0, 0, 0], ["Ag", "4j", 0.5, 0, 0.1278], ["Au", "2c", 0.5, 0.5, 0], ["Au", "4j", 0.5, 0, 0.3725]], "relaxed_in": "r²SCAN", "starting_structure": "a calculated one from the Alexandria database"}, "ground_state": {"method": "r²SCAN", "program": "our DFT code", "energy_above_hull_meV_per_atom": 35, "magnetic_order": "none"}, "notes_on_the_results": {"notes": ["Within 1.5 eV of the Fermi level the density of states, per eV and atom and averaged over about 0.1 eV, is highest (1.38) at −0.75 eV. Within 1.5 eV of the Fermi level it is lowest (0.23) at +1.10 eV.", "The rest of the states lies in shells that aren't named, such as most elements' outer s, or in no orbital, as between the atoms. At the Fermi level it is so large that the named shells are a poor description. Most metals' empty p shells aren't projected on, so their neighbours' counts and shares take in part of that weight."]}, "run_times": {"this_property": ["Our DFT code, r²SCAN single point with density of states (8 atoms, 9×9×9 k-mesh, 17×17×17 k-mesh for the density of states): 41 s on 16 vCPUs (AMD EPYC)."]}}